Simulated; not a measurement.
{"property": "XPS core-level shifts at a defect", "host": "bixbyite In₂O₃", "formula": "In2O3", "space_group": "Ia-3", "defect": "Ge on a site of In next to Zn on a site of In", "symbol": "Ge_In–Zn_In(0)", "charge": 0, "series": ["Core-level shifts of Ge in bixbyite In₂O₃", "Core-level shifts of Zn in bixbyite In₂O₃", "Core-level shifts of the host's atoms around a guest on a site of In next to Zn on a site of In in bixbyite In₂O₃"], "method": "Every value is calculated by DFT, and not measured, in the plane-wave PAW program VASP 6.6.1. The cell has 160 sites, on a lattice from r²SCAN in our DFT code, with one mean-value k-point, a cutoff of 410 eV, a finer grid for the density than usual and the PAW files Ge_d_GW, In_d, O and Zn. The start is the lowest state of this charge in an earlier search of many sites, shapes and spins, in r²SCAN and HSE06. Its relaxation is in the meta-GGA r²SCAN, as a closed shell. That state's bonds, charges and core levels are used to choose at most three atoms, within 5.5 Å of the defect. On that structure, r²SCAN, the screened hybrid HSE06 and the GGA PBEsol give each one's binding energy as the difference of two total energies (ΔSCF), without and with a whole core hole. Its electron leaves the cell, the valence electrons relax, and the atoms and the other core electrons are held. The hole has no spin, and there is no spin–orbit coupling. Such an energy holds a constant of the PAW file, so only its shift is given, from a reference in the same supercell. Our own code aligns each cell with the perfect one by its far atoms' core levels, and takes out the potential of a charged defect's images, as Kumagai and Oba's point charges (Phys. Rev. B 89, 195205) in the crystal's calculated static permittivity. Bader charges are from critic2, with the smooth valence density summed in the whole density's basins, so they can differ from all-electron ones. The warm-ups start from neutral atoms' density, which in a charged cell draws a harmless warning from VASP's mixer (BRMIX).", "definitions": "A positive shift is to a higher binding energy. It's that between two peaks of one sample, with one Fermi level, in the limit of few defects. A defect that moves the Fermi level also moves all the peaks together, which isn't counted. A charged defect's own potential is counted, with no screening by free carriers or by a nearby defect of the other sign. The initial-state part is from the Kohn–Sham core level in the ground state, and the screening part is the rest, which is negative where the electrons screen the hole better than at the reference. The final state is the one that an SCF with a closed shell reached, and there are no satellites, widths or intensities. Few atoms lie beside a dilute defect, so a shift doesn't show that its peak could be seen. A small v is a vacancy.", "lab_check": "This method missed its lab check, whose mark was a mean miss of 25%. On 36 shifts of a host's atom with one or two known bonds changed, r²SCAN's mean miss was 0.63 eV, or 56% of the measured shifts' mean size (59% in HSE06 and 52% in PBEsol). Of the 34 that were measured at 0.3 eV or more, it gave 33 the right sign and 1 almost no shift, but it gave the smaller shift of Si–H in silicon the wrong sign. All are lines of O, C, Si, Ge or As, so no metal's line was checked, and none was measured at a lone defect in a bulk crystal. They are of the same bond at a surface, at an interface or in a film, where its strain, screening and charge differ. Our shift was too large in 13 of the 14 where our defect was charged (mostly O–H), and too small in 15 of the 22 where it was neutral. On 6 shifts between two forms of a guest, mostly in heavily doped or implanted samples, r²SCAN's mean miss was 2.55 eV (89%), with every sign right. Most of that miss is from two shifts in SiO₂ between forms of opposite charge, which it made about 2.5 times too large.", "known_error": "In our tests in r²SCAN, a cell about twice as large moved 35 shifts at 16 charged defects by a mean 0.02 eV (1.5% of their mean size) and at most 0.08, and 12 shifts at 6 neutral ones by a mean 0.04 eV (6%) and at most 0.15, at a deep defect in silicon. A cutoff of 600 eV with harder PAW files for the light elements moved 20 shifts by a mean 0.01 eV (0.7%). Like atoms' core levels in the perfect cells differ by up to 0.04 eV, and mostly by under 0.01, so a shift of under 0.1 eV means little. Searching 61 defects again, with three times the random moves, found a lower state at 7 of their 183 stable charges (4%).", "lines": [{"line": "Ge 2p", "atom": "Ge1", "which": "the defect's own Ge", "neighbours_in_r²SCAN": "6 O at 1.88 to 2.00 Å", "Bader_charge_in_r²SCAN_e": 2.46, "against": "the line of Ge_In(+1) in the same crystal", "shift_eV": {"r²SCAN": -0.52, "HSE06": -0.53, "PBEsol": -0.49}, "agreement_between_methods": "The three methods agree on the sign. They span 0.04 eV, or 8% of their mean size.", "parts_in_r²SCAN_eV": {"initial_state": -0.52, "screening": 0.0}, "alignment_and_images_included_in_r²SCAN_eV": -0.39, "reference_sites_in_r²SCAN": [{"neighbours": "6 O at 1.95 Å", "Bader_charge_e": 2.45}]}, {"line": "Zn 2p", "atom": "Zn2", "which": "the defect's own Zn", "neighbours_in_r²SCAN": "6 O at 2.03 to 2.55 Å", "Bader_charge_in_r²SCAN_e": 1.35, "against": "the line of Zn_In(-1) in the same crystal", "shift_eV": {"r²SCAN": 0.54, "HSE06": 0.57, "PBEsol": 0.52}, "agreement_between_methods": "The three methods agree on the sign. They span 0.05 eV, or 9% of their mean size.", "parts_in_r²SCAN_eV": {"initial_state": 0.6, "screening": -0.06}, "alignment_and_images_included_in_r²SCAN_eV": 0.21, "reference_sites_in_r²SCAN": [{"neighbours": "6 O at 2.16 to 2.17 Å", "Bader_charge_e": 1.36}]}, {"line": "O 1s", "atom": "O3", "which": "the O whose bonds the defect changes most, or one of several such, which is on or near a site of its own, 1.9 Å from the nearest part of the defect", "neighbours_in_r²SCAN": "1 Ge at 1.88 Å and 2 In at 2.15 to 2.21 Å", "Bader_charge_in_r²SCAN_e": -1.29, "against": "the line of O in the perfect crystal", "shift_eV": {"r²SCAN": -0.15, "HSE06": -0.16, "PBEsol": -0.14}, "agreement_between_methods": "The three methods agree on the sign. They span 0.02 eV, or 13% of their mean size.", "parts_in_r²SCAN_eV": {"initial_state": -0.22, "screening": 0.07}, "alignment_and_images_included_in_r²SCAN_eV": -0.18, "reference_sites_in_r²SCAN": [{"neighbours": "4 In at 2.13 to 2.23 Å", "Bader_charge_e": -1.29}]}], "structure_in_r²SCAN": {"shape": "One Ge lies on a 6-fold site of In, with 6 O at 1.88 to 2.00 Å. One Zn lies on a 6-fold site of In, with 6 O at 2.03 to 2.55 Å. Those two atoms are 3.44 Å apart. The site of In that holds Ge is of kind 1 of 2, which has 6 O at 2.18 Å in the perfect crystal. The site of In that holds Zn is of kind 2 of 2, which has 6 O at 2.13 to 2.23 Å in the perfect crystal.", "largest_force_eV_per_Å": 0.03, "triplet_above_the_closed_shell_at_this_structure_and_k_point_eV": 2.18, "nearest_and_most_shifted_atoms": {"columns": "atom, x, y and z (Å from the defect's middle), Bader charge (e), and initial-state shift (eV; Ge 2p, In 3d, O 1s and Zn 2p) from its own site in the perfect crystal, or for one of the defect's own atoms from its reference", "rows": ["Ge1 -1.115 0.022 1.308 +2.46 -0.52", "Zn2 1.116 -0.022 -1.308 +1.35 +0.60", "O3 0.087 1.299 0.618 -1.29 -0.22", "O4 -0.363 -1.253 0.098 -1.28 -0.09", "O5 -2.414 0.796 0.057 -1.29 +0.19", "O6 0.107 -0.778 2.629 -1.29 +0.19", "O7 -2.422 -1.240 2.134 -1.28 +0.22", "O8 -1.958 1.291 2.599 -1.28 +0.20", "O9 2.518 -0.923 -0.147 -1.28 -0.13", "O10 2.611 0.966 -2.326 -1.28 -0.36", "O11 0.294 -1.339 -2.716 -1.28 -0.17", "O12 -0.122 1.387 -2.322 -1.28 -0.16", "In13 -1.119 2.465 -0.824 +1.93 +0.00", "In14 1.343 -2.099 1.244 +1.93 +0.03", "In15 1.405 2.182 -3.703 +1.93 -0.12", "In16 -1.107 0.011 -3.707 +1.94 -0.06", "O17 -2.093 -1.420 5.019 -1.29 +0.16"]}, "references": {"Ge_In(+1)": "One Ge lies on a 6-fold site of In, with 6 O at 1.95 Å. The site of In that holds Ge is of kind 1 of 2, which has 6 O at 2.18 Å in the perfect crystal.", "Zn_In(-1)": "One Zn lies on a 6-fold site of In, with 6 O at 2.16 to 2.17 Å. The site of In that holds Zn is of kind 1 of 2, which has 6 O at 2.18 Å in the perfect crystal."}, "primitive_cell_Å": ["5.0785 5.0785 5.0785", "5.0785 -5.0785 -5.0785", "-5.0785 5.0785 -5.0785"], "supercell_matrix": [[-1, 1, 0], [-1, -1, -2], [-1, -2, -1]], "nearest_image_Å": 14.4}, "run_times": ["r²SCAN relaxation in VASP, with core levels and a triplet's single point, 3 runs (160 atoms): 873 to 1,482 s each on 16 vCPUs (AMD EPYC, Intel Xeon).", "r²SCAN relaxation of the perfect cell in VASP, with core levels (160 atoms): 517 s on 16 vCPUs (AMD EPYC).", "r²SCAN single point in VASP, and its Bader charges in critic2, 4 runs (160 atoms): 509 to 1,088 s each on 16 vCPUs (AMD EPYC, Intel Xeon).", "r²SCAN single points without a core hole and with each, in VASP, from a semilocal warm-up, 4 runs (160 atoms): 1,294 to 2,736 s each on 16 vCPUs (AMD EPYC, Intel Xeon).", "HSE06 single point without a core hole, in VASP, from a semilocal warm-up, 4 runs (160 atoms): 1,789 to 2,652 s each on 16 vCPUs (AMD EPYC).", "HSE06 single point with a core hole, in VASP, from a semilocal warm-up, 6 runs (160 atoms): 1,618 to 2,351 s each on 16 vCPUs (AMD EPYC, Intel Xeon).", "PBEsol single points without a core hole and with each, in VASP, from a semilocal warm-up, 4 runs (160 atoms): 337 to 926 s each on 16 vCPUs (AMD EPYC).", "PBEsol single point without a core hole, in VASP, from a semilocal warm-up (160 atoms): 293 s on 16 vCPUs (Intel Xeon)."]}